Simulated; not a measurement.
{"formula": "NiTeO4", "space_group": "Imma", "property": "orbital make-up of the electronic states", "method": {"name": "r²SCAN+U (U = 2.4 eV on Ni), with Löwdin's projections of the states", "program": "our DFT code", "known_error": "In our tests on eleven compounds of Cr to Ni, VASP's U, which acts on other orbitals than our DFT code's, gave the d states 1 to 9 points more of the valence edge, in one made the lowest empty state another band's, and moved the d states' centre up by up to 0.4 eV and the anion's p down by up to 0.6 in the five where those were compared, while another choice of orbitals often changes a share by 10 to 60% of itself."}, "notes": ["Our DFT code projects the states on free atoms' orbitals, made orthogonal by Löwdin's method, and our own script averages over energy, so counts and shares are approximate.", "A shell's centre is the mean energy of the middle 80% of its filled states, over all its element's atoms, and its marks are the means around their 10% and 90% points. Its count includes its share of the bonds, so a formally empty shell has one too.", "What a shell has below the lowest energy that is counted, as in the 2s bands of N, O and F, is left out, so its count can be short.", "Energies are from the valence-band top, and states are counted down to −12 eV, or −17 for Te 5s. A shell may have gaps between its marks, so its centre is a mean and needn't be a level. Weight in a distant band can pull a mark far out, and the centre too.", "The U lowers the filled states of the shell that it acts on and raises the empty ones, so these figures depend on its size.", "The shares of the highest filled and the lowest empty state are means over any states that are degenerate with them. Those within 0.3 eV can differ, since a flatter band nearby can outweigh that state.", "The rest of the states lies in shells that aren't named, such as most elements' outer s, or in no orbital, as between the atoms. Most metals' empty p shells aren't projected on, so their neighbours' counts and shares take in part of that weight.", "These states are calculated without spin–orbit coupling, which would split Te 5p.", "The remaining notes are on the crystal's structure and ground state.", "In our tests on oxides of divalent Mn or Ni, the gap in r²SCAN with a U was mostly too narrow, by up to 1.8 eV.", "r²SCAN+U can choose the wrong magnetic order, or give one to a crystal that really has none."], "caution": "The crystal's structure or ground state is in some doubt; see the notes after the results.", "structure": {"cell": {"a": 6.013, "b": 6.079, "c": 8.602}, "sites": [["Ni", "4c", 0.25, 0.25, 0.25], ["Te", "4a", 0, 0, 0], ["O", "8h", 0, 0.0224, 0.2174], ["O", "8i", 0.2192, 0.25, 0.0024]], "relaxed_in": "r²SCAN+U (U = 2.4 eV on Ni)", "starting_structure": "a calculated one from the Alexandria database"}, "values": {"filled_shells": {"Ni 3d": {"electrons_per_atom": 8.2, "centre_eV": -2.68, "lower_mark_eV": -5.2, "upper_mark_eV": -1.0}, "Te 5s": {"electrons_per_atom": 0.8, "centre_eV": -10.24, "lower_mark_eV": -11.2, "upper_mark_eV": -8.1}, "Te 5p": {"electrons_per_atom": 1.3, "centre_eV": -6.16, "lower_mark_eV": -7.5, "upper_mark_eV": -3.9}, "O 2p": {"electrons_per_atom": 5.0, "centre_eV": -3.29, "lower_mark_eV": -6.7, "upper_mark_eV": -1.0}}, "shares_within_0.3_eV_of_the_valence_band_top_percent": {"O 2p": 73, "Ni 3d": 25, "Te 5p": 1, "the rest": 2}, "shares_within_0.3_eV_of_the_conduction_band_bottom_percent": {"O 2p": 45, "Te 5s": 27, "Ni 3d": 4, "the rest": 23}, "shares_of_the_highest_filled_state_percent": {"O 2p": 72, "Ni 3d": 26, "the rest": 2}, "shares_of_the_lowest_empty_state_percent": {"O 2p": 43, "Te 5s": 26, "Ni 3d": 5, "the rest": 26}}, "ground_state": {"method": "r²SCAN+U", "program": "our DFT code", "energy_above_hull_meV_per_atom": 169, "magnetic_order": "antiferromagnetic"}, "notes_on_the_results": {"notes": ["The remaining notes are on the crystal's structure and ground state.", "The crystal lies 169 meV per atom above another structure of this formula, one from the Materials Project in space group P2_1/c."]}, "run_times": {"this_property": ["Our DFT code, r²SCAN+U single point with density of states (24 atoms, 48 k-points, 567-point k-mesh for the density of states, spin-polarised): 62 s on 16 vCPUs (AMD EPYC)."]}}